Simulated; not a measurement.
{"formula": "C6H12F6N2OSi", "space_group": "P2_1", "property": "orbital make-up of the electronic states", "method": {"name": "r²SCAN+rVV10, with Löwdin's projections of the states", "program": "our DFT code", "known_error": "In our tests on 61 crystals, our DFT code and VASP agreed within 0.05 eV on a centre and 1 point on a share nine times in ten, but another choice of orbitals often changes a share by 10 to 60% of itself, and typically moves a centre by 0.1 eV, or by 0.3 for an early metal's d and 0.7 for a metal's p."}, "notes": ["Our DFT code projects the states on free atoms' orbitals, made orthogonal by Löwdin's method, and our own script averages over energy, so counts and shares are approximate.", "A shell's centre is the mean energy of the middle 80% of its filled states, over all its element's atoms, and its marks are the means around their 10% and 90% points. Its count includes its share of the bonds, so a formally empty shell has one too.", "What a shell has below the lowest energy that is counted, as in the 2s bands of N, O and F, is left out, so its count can be short.", "Energies are from the valence-band top, and states are counted down to −12 eV. A shell may have gaps between its marks, so its centre is a mean and needn't be a level. Weight in a distant band can pull a mark far out, and the centre too.", "The shares of the highest filled and the lowest empty state are means over any states that are degenerate with them. Those within 0.3 eV can differ, since a flatter band nearby can outweigh that state.", "The rest of the states lies in shells that aren't named, such as most elements' outer s, or in no orbital, as between the atoms.", "The remaining notes are on the crystal's structure and ground state.", "In a crystal of molecules, the gap in r²SCAN+rVV10 was typically 35 to 45% narrower than by G₀W₀ in our tests."], "values": {"filled_shells": {"N 2p": {"electrons_per_atom": 3.9, "centre_eV": -6.83, "lower_mark_eV": -8.7, "upper_mark_eV": -3.3}, "H 1s": {"electrons_per_atom": 0.5, "centre_eV": -6.07, "lower_mark_eV": -8.5, "upper_mark_eV": -2.7}, "Si 3p": {"electrons_per_atom": 0.6, "centre_eV": -5.3, "lower_mark_eV": -5.8, "upper_mark_eV": -4.5}, "C 2p": {"electrons_per_atom": 2.8, "centre_eV": -3.89, "lower_mark_eV": -8.8, "upper_mark_eV": -0.1}, "O 2p": {"electrons_per_atom": 5.0, "centre_eV": -3.03, "lower_mark_eV": -7.0, "upper_mark_eV": -0.7}, "F 2p": {"electrons_per_atom": 5.7, "centre_eV": -3.22, "lower_mark_eV": -5.9, "upper_mark_eV": -1.7}}, "shares_within_0.3_eV_of_the_valence_band_top_percent": {"C 2p": 89, "O 2p": 5, "H 1s": 2, "N 2p": 2, "F 2p": 2, "the rest": 1}, "shares_within_0.3_eV_of_the_conduction_band_bottom_percent": {"C 2p": 90, "H 1s": 3, "the rest": 6}, "shares_of_the_highest_filled_state_percent": {"C 2p": 82, "O 2p": 13, "F 2p": 2, "N 2p": 1, "H 1s": 1, "the rest": 1}, "shares_of_the_lowest_empty_state_percent": {"C 2p": 90, "H 1s": 3, "the rest": 6}}, "structure": {"cell": {"a": 8.856, "b": 5.75, "c": 10.318, "beta": 112.02}, "sites": [["N", "2a", 0.201, 0, 0.0959], ["N", "2a", 0.2528, 0.7848, 0.6201], ["H", "2a", 0.149, 0.9306, -0.0032], ["H", "2a", 0.1725, 0.7066, 0.5303], ["H", "2a", 0.1492, 0.916, 0.1576], ["H", "2a", 0.1679, 0.1736, 0.0914], ["H", "2a", 0.1571, 0.4008, 0.7103], ["H", "2a", 0.1819, 0.8668, 0.6655], ["H", "2a", 0.3224, 0.9081, 0.5904], ["H", "2a", 0.334, 0.1058, 0.8691], ["H", "2a", 0.3638, 0.6502, 0.0407], ["H", "2a", 0.3619, 0.1719, 0.4646], ["H", "2a", 0.4201, 0.2944, 0.2636], ["H", "2a", 0.4625, 0.6441, 0.421], ["Si", "2a", 0.0813, 0.5096, 0.2569], ["C", "2a", 0.288, 0.4199, 0.7494], ["C", "2a", 0.3584, 0.6116, 0.7137], ["C", "2a", 0.3772, 0.9734, 0.1485], ["C", "2a", 0.3883, 0.2548, 0.8391], ["C", "2a", 0.4432, 0.7794, 0.1096], ["C", "2a", 0.4743, 0.1433, 0.2356], ["O", "2a", 0.4357, 0.0634, 0.5302], ["F", "2a", 0.0195, 0.2478, 0.8263], ["F", "2a", 0.0232, 0.5598, 0.3942], ["F", "2a", 0.0923, 0.8494, 0.8203], ["F", "2a", 0.1353, 0.4586, 0.1171], ["F", "2a", 0.1815, 0.2683, 0.3345], ["F", "2a", 0.249, 0.6748, 0.3335]], "relaxed_in": "r²SCAN+rVV10", "starting_structure": "a measured one from the Crystallography Open Database"}, "ground_state": {"method": "r²SCAN+rVV10", "program": "our DFT code", "energy_above_hull_meV_per_atom": 108, "magnetic_order": "none"}, "notes_on_the_results": {"notes": ["The remaining notes are on the crystal's structure and ground state.", "Its volume ends 6% smaller than in the measured structure from which it began. The calculation leaves out thermal and zero-point expansion."]}, "run_times": {"this_property": ["Our DFT code, r²SCAN+rVV10 single point with density of states (56 atoms, 45 k-points, 420-point k-mesh for the density of states): 2.8 min on 16 vCPUs (AMD EPYC)."]}}